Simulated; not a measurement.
{"formula": "Rb2Tb2PuS6", "space_group": "C2/m", "property": "band gap", "method": {"name": "HSE06, without phonons or spin–orbit coupling", "program": "Our DFT code (and our DFT code for the ground state's spin–orbit coupling)", "known_error": "We have no test on such magnets, and in our tests on four magnetic dioxides of actinides HSE06 missed the measured gap by 0.3 eV on average."}, "notes": ["Whether the gap is direct is judged in the zone of the magnetic cell, which is twice as large as the crystal's primitive cell and folds its bands.", "Real 4f levels can lie within the gap, and absorb light below it.", "Spin–orbit coupling, which is left out, splits a partly filled f shell, and may change this gap markedly.", "The remaining notes are on the crystal's structure and ground state.", "Tb is calculated as trivalent, with its 4f electrons held in the core, so their moment and levels are left out. Its PAW file is pslibrary's, regenerated with an added f projector that was set by agreement with VASP.", "A partly filled 5f shell has several states in r²SCAN, and a calculation can end in one that is up to 0.1 eV per atom above the lowest, with another gap and another ranking of the magnetic orders.", "r²SCAN puts the filled 5f levels of plutonium too high and the empty ones too low, so the real gap may be much wider than r²SCAN's.", "r²SCAN+rVV10 can choose the wrong magnetic order, or give one to a crystal that really has none."], "caution": "The crystal's structure or ground state is in some doubt; see the notes after the results.", "values": {"band_gap_eV": 2.15, "gap_type": "indirect", "least_direct_gap_eV": 2.22, "band_gap_with_spin_orbit_eV": null}, "structure": {"cell": {"a": 6.936, "b": 12.046, "c": 8.09, "beta": 107.01}, "sites": [["Rb", "4g", 0, 0.1689, 0], ["Tb", "4h", 0, 0.3337, 0.5], ["Pu", "2c", 0, 0, 0.5], ["S", "4i", 0.2614, 0, 0.311], ["S", "8j", 0.2266, 0.1646, 0.6889]], "relaxed_in": "r²SCAN+rVV10", "starting_structure": "a calculated one from the Alexandria database"}, "ground_state": {"method": "r²SCAN+rVV10", "program": "Our DFT code, and our DFT code for spin–orbit coupling", "energy_above_hull_meV_per_atom": 24, "band_gap_eV": 0.89, "band_gap_with_spin_orbit_eV": 0.83, "magnetic_order_without_4f_moments": "antiferromagnetic"}, "notes_on_the_results": {"notes": ["HSE06 with spin–orbit coupling isn't set up here for magnets. The change that the coupling makes in r²SCAN+rVV10 would leave a gap of 2.09 eV, but what it does to this partly filled shell there needn't hold in HSE06.", "The remaining notes are on the crystal's structure and ground state.", "The ground state's moments on plutonium are the spins alone, without the orbital moments that spin–orbit coupling brings. The real moments on plutonium, and their order, may be quite different, or they may vanish.", "In its magnetic order, a distortion strains the crystal by up to 0.4% and shifts atoms by up to 0.01 Å, which is averaged out in the structure that is given.", "The earlier builds can't add it with PAW files that hold 4f electrons in the core. The runs started from the ground state's moments, but not from its filling of the f orbitals, and may have ended in another. The two runs' gaps are 0.90 eV with the coupling and 0.96 eV without it, and the gap that is given adds that change to the ground state's own. The run with the coupling was started afresh, and also from the state without it. The starts ended within 0.1 meV per atom of each other, and the first is given. The spins' common axis was held where it started, and another may be lower in energy."]}, "run_times": {"this_property": ["Our DFT code, HSE06 single point with band energies, 2 runs (22 atoms, 18 k-points, bands at 6 k-points, spin-polarised): 15 to 16 min each on 32 vCPUs (AMD EPYC).", "Our DFT code, PBEsol+U single point, 2 runs (22 atoms, 6 k-points, spin-polarised): 12 to 24 s each on 4 vCPUs (AMD EPYC).", "Our DFT code, PBEsol+U search for the lowest filling of the orbitals (22 atoms, 6 k-points, spin-polarised, light settings): 77 s on 4 vCPUs (AMD EPYC).", "Together these used 17 vCPU-hours."]}}